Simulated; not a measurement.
{"formula": "La2RuAgC", "space_group": "P4/mmm", "property": "electron–phonon coupling and superconductivity", "method": {"name": "An attempt at harmonic phonons and their coupling to the electrons by linear response in r²SCAN, without spin–orbit coupling", "program": "dft", "known_error": "In our tests, several metals that have been made had an imaginary phonon in PBEsol, and of the 48 that didn't, three had one in r²SCAN."}, "structure": {"cell": {"a": 5.359, "c": 3.899}, "sites": [["La", "2e", 0, 0.5, 0.5], ["Ru", "1a", 0, 0, 0], ["Ag", "1c", 0.5, 0.5, 0], ["C", "1b", 0, 0, 0.5]], "relaxed_in": "r²SCAN", "starting_structure": "a calculated one from the Alexandria database"}, "values": {"electron_phonon_coupling_lambda": null, "superconducting_temperature_K": null}, "ground_state": {"method": "r²SCAN", "program": "dft", "energy_above_hull_meV_per_atom": 9, "magnetic_order": "none"}, "notes_on_the_results": {"notes": ["No value is given. In r²SCAN it has an imaginary harmonic phonon, of 1.4i meV at q = (0.5, 0.5, 0.5) in the reciprocal axes of the cell that is given, which is small enough to be an error of the meshes or the functional. Over the two modes of that frequency, Ag has 54% of the atoms' mean square displacement, Ru 34% and La 12%. That displacement is 88% in the plane of a and b and 12% along c. Of the mean square motion between Ag and its nearest neighbours (La), 12% is along the bonds and the rest across them. There were 3 runs, in which the phonons' mesh, the k-points and the Fermi surface's mesh stood for supercells of the following widths. At 12, 35 and 86 Å, some phonons came out imaginary between the calculated wavevectors. At 13, 40 and 93 Å, a calculated phonon was imaginary, at 1.4i meV. At 13, 53 and 93 Å, the same happened."]}, "run_times": {"this_property": ["r²SCAN single point, 2 runs (5 atoms): 6 s (72 k-points) and 22 s (784 k-points) on 4 vCPUs (Intel Xeon).", "r²SCAN relaxation (5 atoms, 320 k-points, 3 steps): 13 s on 4 vCPUs (Intel Xeon).", "r²SCAN DFPT electron–phonon coupling with its ground state, Boltzmann resistivity and Eliashberg equations, completed despite an imaginary phonon, 2 runs (5 atoms): 7.1 min (9×9×9 k-mesh, 3×3×3 q-mesh, 22×22×22 fine k- and q-mesh) and 8.3 min (1,024 k-points, 16-point q-mesh, 5,488-point fine k- and q-mesh) on 60 vCPUs (Intel Xeon).", "r²SCAN DFPT electron–phonon coupling with its ground state, Boltzmann resistivity and Eliashberg equations, completed despite an imaginary phonon (5 atoms, 432 k-points, 16-point q-mesh, 5,488-point fine k- and q-mesh): 15 min on 16 vCPUs (Intel Xeon).", "Together these used 19 vCPU-hours."]}}